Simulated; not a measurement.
{"formula": "BaGd2O4", "space_group": "Fd-3m", "property": "electronic permittivity and Born charges", "method": {"name": "HSE06 perturbation theory, with the ions held, on the structure from r²SCAN, in its magnetic order and averaged over that order's domains", "program": "dft", "known_error": "In our tests of HSE06 on 15 magnetic insulators, beside four in which it gave no value or didn't finish, the electronic permittivity was typically 6% from the measured one, and no crystal's mean error was much over 10%, except in two compounds of Eu, whose values were 20 and 51% too high."}, "notes": ["The indices and the reflectance, at normal incidence, hold well below the gap and above the vibrations, and the polarisability is by Clausius and Mossotti's relation.", "Tensors have x along a and y in the plane of a and b, and a Born tensor is that of the atom at its site's listed position, with a row for each direction of the field.", "The structure's stability wasn't tested in HSE06.", "The remaining notes are on the crystal's structure and ground state.", "The gap in r²SCAN is typically 20 to 30% too narrow, by our tests.", "r²SCAN can choose the wrong magnetic order, or give one to a crystal that really has none."], "caution": "The crystal's structure or ground state is in some doubt; see the notes after the results.", "structure": {"origin_choice": 2, "cell": {"a": 10.088}, "sites": [["Ba", "8a", 0.125, 0.125, 0.125], ["Gd", "16d", 0.5, 0.5, 0.5], ["O", "32e", 0.2698, 0.2698, 0.2698]], "relaxed_in": "r²SCAN", "starting_structure": "a calculated one from the Open Quantum Materials Database"}, "values": {"electronic_permittivity": 3.55, "refractive_index": 1.89, "principal_refractive_indices": [1.885, 1.885, 1.885], "birefringence": 0.0, "reflectance_below_the_gap": 0.094, "electronic_polarisability_Å3_per_formula_unit": 14.1, "electronic_permittivity_tensor": [[3.55, 0, 0], [0, 3.55, 0], [0, 0, 3.55]], "born_charges_e": [{"site": "Ba", "mean": 2.7}, {"site": "Gd", "mean": 3.73, "tensor": [[3.73, 0.66, 0.66], [0.66, 3.73, 0.66], [0.66, 0.66, 3.73]]}, {"site": "O", "mean": -2.54, "tensor": [[-2.54, -0.04, -0.04], [-0.04, -2.54, -0.04], [-0.04, -0.04, -2.54]]}]}, "ground_state": {"method": "r²SCAN", "program": "dft", "energy_above_hull_meV_per_atom": 28, "magnetic_order": "antiferromagnetic"}, "notes_on_the_results": {"notes": ["The field's k-mesh was a little too coarse. So HSE06's response is corrected by half of the change that PBEsol shows from that mesh to a converged one, since HSE06's electronic permittivity changed by about that share in our tests. Uncorrected, the mean electronic permittivity is 3.50.", "The remaining notes are on the crystal's structure and ground state.", "The crystal lies 28 meV per atom above another structure of this formula, one from the Materials Project in space group Pnma."]}, "run_times": {"this_property": ["HSE06 single point (14 atoms, 2×2×2 k-mesh, spin-polarised): 14 s on 16 vCPUs (AMD EPYC).", "HSE06 DFPT permittivity and Born charges with their ground state (14 atoms, 2×2×2 k-mesh, spin-polarised): 12 min on 16 vCPUs (AMD EPYC).", "PBEsol single point, 2 runs (14 atoms, spin-polarised): 15 s (4×4×4 k-mesh) and 40 s (6×6×6 k-mesh) on 4 vCPUs (AMD EPYC).", "PBEsol single point with band energies, 2 runs (14 atoms, 6×6×6 k-mesh, spin-polarised): 11 s (bands at 8 k-points) and 18 s (bands at 51 k-points) on 16 vCPUs (AMD EPYC).", "PBEsol DFPT permittivity and Born charges with their ground state (14 atoms, 2×2×2 k-mesh, spin-polarised): 1.7 min on 4 vCPUs (AMD EPYC).", "PBEsol DFPT permittivity and Born charges with their ground state (14 atoms, 4×4×4 k-mesh, 4×4×4 k-mesh for the field's response in a reduced basis, spin-polarised): 2.0 min on 16 vCPUs (AMD EPYC).", "Together these used 4.0 vCPU-hours."]}}